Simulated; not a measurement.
{"formula": "Cs3VO(CO3)(O2)2", "space_group": "Cm", "property": "quasiparticle band gap", "method": {"name": "G₀W₀ from r²SCAN with the DFT code's correction for the incomplete basis, without phonons or spin–orbit coupling, but for the values that name the coupling", "program": "The DFT code, with the basis correction from", "known_error": "In our tests on 28 compounds of Ti, V or Cr, G₀W₀ from r²SCAN with the basis correction and the self-energy's diagonal alone missed 9 measured band gaps by 0.3 eV on average (by 6% in the median) and by 0.9 at worst, and was too wide in 7 and too narrow in 2. It lay from 0.27 eV below to 2.61 eV above the 19 measured optical gaps, which excitons can lower, and differed from them by 32% in the median. Spin–orbit coupling was included in 24 of those tests."}, "notes": ["For the gap with spin–orbit coupling, each band edge is moved as the coupling moves it in r²SCAN.", "Excitons absorb light below this gap: by some tens of meV in a covalent semiconductor, by up to several tenths of an eV in an oxide, and by 1 to 4 eV where molecular ions or separate groups, such as NO₂⁻ or VO₄³⁻, hold them.", "Coordinates of k are in the reciprocal axes of the conventional cell."], "structure": {"cell": {"a": 9.45, "b": 10.113, "c": 6.18, "beta": 123.3}, "sites": [["Cs", "2a", 0, 0, 0], ["Cs", "4b", 0.0321, 0.2808, 0.5468], ["V", "2a", 0.4038, 0, 0.9144], ["C", "2a", 0.7264, 0, 0.2418], ["O", "2a", 0.3001, 0, 0.6001], ["O", "2a", 0.634, 0, 0.3353], ["O", "2a", 0.6404, 0, 0.9857], ["O", "2a", 0.8855, 0, 0.3765], ["O", "4b", 0.2978, 0.127, -0.003], ["O", "4b", 0.4258, 0.1896, 0.9728]], "relaxed_in": "r²SCAN", "starting_structure": "a measured one from the Crystallography Open Database"}, "values": {"band_gap_eV": 5.2, "gap_type": "indirect", "valence_top_at": "zone-boundary point k = (0, 1, 0)", "conduction_bottom_at": "zone-boundary point k = (1, 0, −0.5)", "least_direct_gap_eV": 5.32, "least_direct_gap_at": "zone-boundary point k = (1, 0, −0.5)", "numerical_error_eV": 0.25, "quasiparticle_weight_at_valence_top": 0.75, "quasiparticle_weight_at_conduction_bottom": 0.75, "gap_between_the_same_states_in_r²SCAN_eV": 2.64, "gap_between_the_same_states_with_bare_exchange_eV": 15.8, "band_gap_with_spin_orbit_eV": 5.2, "least_direct_gap_with_spin_orbit_eV": 5.32}, "ground_state": {"method": "r²SCAN", "program": "dft", "energy_above_hull_meV_per_atom": 48, "band_gap_eV": 2.64, "magnetic_order": "none"}, "notes_on_the_results": {"notes": ["On 32 k-points, with the screening and the empty bands cut off at 100 eV, G₀W₀'s gap is an unconverged 5.44 eV between the final edge states. Extrapolating the mesh, from 16 and 32 points, changes that by −0.01 eV. The DFT code's own correction for the incomplete basis, taken from two further runs on that finer mesh, one without it and one with it and with the program's own choice of bands and screening cutoff, changes it by −0.22 eV. The numerical error is about ±0.25 eV, mostly from the basis. The basis's share of that error isn't measured for this crystal, but is taken as 40% of the correction, and at least 0.25 eV.", "The compact d levels of V converge very slowly with the basis in GW, so where they form a band edge, the gap rests on the DFT code's correction for that basis, and may be off by a few tenths of an eV. Its accuracy isn't established for V, where the error may be larger.", "Spin–orbit coupling changes r²SCAN's gap by under 0.02 eV.", "As is usual, this G₀W₀ takes only the self-energy's diagonal, and linearises the quasiparticle equation. The weights Z are from the runs without the basis correction.", "The DFT code gives the quasiparticle levels and their correction for the basis, and our own scripts extrapolate them in k-points and interpolate them onto a denser mesh of k-points."]}, "run_times": {"this_property": ["G₀W₀@r²SCAN quasiparticle energies with their ground state (13 atoms, 16 k-points, 606 bands, 100 eV screening cutoff): 1.8 min on 4 vCPUs (Intel Xeon).", "G₀W₀@r²SCAN quasiparticle energies with their ground state (13 atoms, 32 k-points, 606 bands, 100 eV screening cutoff): 93 s on 16 vCPUs (Intel Xeon).", "r²SCAN single point with band energies, 2 runs (13 atoms, 36 k-points): 18 s (bands at 1 k-point) and 31 s (bands at 12 k-points) on 4 vCPUs (Intel Xeon).", "G₀W₀@r²SCAN quasiparticle energies without the basis correction, with their ground state (13 atoms, 32 k-points, 606 bands, 100 eV screening cutoff): 84 s on 4 vCPUs (Intel Xeon).", "G₀W₀@r²SCAN quasiparticle energies with the basis correction, with their ground state (13 atoms, 32 k-points, 361 bands, 100 eV screening cutoff): 85 s on 4 vCPUs (Intel Xeon).", "r²SCAN+SOC single point with band energies (13 atoms, 36 k-points, with a search for the band edges over many further k-points): 22 s on 16 vCPUs (Intel Xeon).", "Together these used 52 vCPU-minutes."]}}